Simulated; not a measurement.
{"formula": "ZrFe3Si2", "space_group": "C2/m", "property": "magnetic ground state among collinear orders", "method": {"name": "r²SCAN", "program": "dft", "known_error": "On metals of V to Ni other than oxides and halides in our tests, it told rightly whether a magnet has a net moment or is an antiferromagnet in 82 of 96, made strong magnets' net moments 14% too large on average, and gave moments to 13 of 22 that have no magnetic order. Its competing phases and elements may have used any of our builds. Put on one zero, their energies agreed within 0.13 meV per atom in nine of ten, but about one magnetic run in fifty ended in another state."}, "notes": ["The moments are spins alone, and a site's is that within a sphere whose radius is about 0.4 of its atom's shortest bond.", "A label such as Fe1 counts that element's sites, in the structure's order.", "r²SCAN puts the magnetic metals Cr, Fe and Co too low in energy beside many of their compounds, so one that has been made can seem unstable, most of all where that element is among its competing phases.", "Plain r²SCAN's moments in the antiferromagnetic metals that we tested were about right where the measured ones are large, but 1 to 2 μB too high where those are about 2 μB or less. Plain r²SCAN also gives moments, small or large, to many metals that have no magnetic order."], "caution": "Some of these results are doubtful; see the notes after them.", "structure": {"cell": {"a": 15.465, "b": 3.825, "c": 8.81, "beta": 108.68}, "sites": [["Zr", "2a", 0, 0, 0], ["Zr", "4i", 0.1548, 0, 0.7269], ["Fe", "2d", 0, 0.5, 0.5], ["Fe", "4i", 0.0433, 0, 0.3646], ["Fe", "4i", 0.2049, 0, 0.3983], ["Fe", "4i", 0.3216, 0, 0.0224], ["Fe", "4i", 0.3726, 0, 0.788], ["Si", "4i", 0.2014, 0, 0.1258], ["Si", "4i", 0.3578, 0, 0.5137], ["Si", "4i", 0.4639, 0, 0.2097]], "relaxed_in": "r²SCAN", "starting_structure": "a calculated one from the Alexandria database"}, "values": {"magnetic_order": "antiferromagnetic", "kind_of_order_is_decided_in_this_method": true, "net_moment_μB_per_formula_unit": 0.0, "site_moments_μB": {"Fe1": [2.22, -2.22], "Fe2": [2.51, -2.51], "Fe3": [2.29, -2.29], "Fe4": [1.67, -1.67], "Fe5": [2.57, -2.57], "Si1": [0.03, -0.03], "Si2": [0.09, -0.09], "Si3": [0.03, -0.03]}, "list_of_orders": [{"order": "the ground state's order (spins opposed in none of the Fe4–Fe5 pairs at 2.42 Å, none of the Fe2–Fe3 pairs at 2.42 Å, none of the Fe3–Fe3 pairs at 2.67 Å and all of the Fe4–Fe4 pairs at 2.84 Å)", "energy_meV_per_magnetic_atom": -44}, {"order": "spins opposed in none of the Fe4–Fe5 pairs at 2.42 Å, none of the Fe2–Fe3 pairs at 2.42 Å, all of the Fe3–Fe3 pairs at 2.67 Å and all of the Fe4–Fe4 pairs at 2.84 Å", "energy_meV_per_magnetic_atom": -2.8}, {"order": "parallel spins", "energy_meV_per_magnetic_atom": 0}, {"order": "spins opposed in all of the Fe4–Fe5 pairs at 2.42 Å, none of the Fe2–Fe3 pairs at 2.42 Å, all of the Fe3–Fe3 pairs at 2.67 Å and all of the Fe4–Fe4 pairs at 2.84 Å", "energy_meV_per_magnetic_atom": 26}]}, "ground_state": {"method": "r²SCAN", "program": "dft", "energy_above_hull_meV_per_atom": 28}, "notes_on_the_results": {"notes": ["By their coarse meshes of k-points, the list's energies can be several meV off.", "Spins are parallel out to 2.69 Å, and opposed in all of the Fe4–Fe4 pairs at 2.86 Å and in none of the Fe2–Fe5 pairs at 2.88 Å.", "This is the lowest state found from 49 collinear starts. The list's distances and energies, per Fe, are from rougher runs with fewer k-points, on the structure relaxed from parallel spins. With the two compared states relaxed and with the full k-points, this state lies 47 meV per Fe below parallel spins. The list leaves out further states, from +4.7 up."]}}